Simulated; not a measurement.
{"formula": "Ba4InSbO8", "space_group": "Cmmm", "property": "band gap", "method": {"name": "HSE06, without phonons or spin–orbit coupling, but for the values that name the coupling", "program": "dft"}, "notes": ["The change that spin–orbit coupling makes to the gap is from HSE06 made self-consistent with it.", "Coordinates of k are in the reciprocal axes of the conventional cell."], "values": {"band_gap_eV": 4.22, "gap_type": "indirect", "valence_top_at": "zone-boundary point k = (0.5, 0.5, 0.5)", "conduction_bottom_at": "Γ", "least_direct_gap_eV": 4.3, "least_direct_gap_at": "Γ", "band_gap_with_spin_orbit_eV": 4.22, "least_direct_gap_with_spin_orbit_eV": 4.3}, "structure": {"cell": {"a": 5.903, "b": 13.291, "c": 5.919}, "sites": [["Ba", "4i", 0, 0.3538, 0], ["Ba", "4j", 0, 0.1457, 0.5], ["In", "2a", 0, 0, 0], ["Sb", "2c", 0.5, 0, 0.5], ["O", "4i", 0, 0.1598, 0], ["O", "4j", 0, 0.348, 0.5], ["O", "8o", 0.2608, 0, 0.2641]], "relaxed_in": "r²SCAN", "starting_structure": "a calculated one from the Materials Project"}, "ground_state": {"method": "r²SCAN", "program": "dft", "energy_above_hull_meV_per_atom": 0, "band_gap_eV": 3.36, "band_gap_with_spin_orbit_eV": 3.36, "magnetic_order": "none"}, "notes_on_the_results": {"on_the_method": {"known_error": "In our tests on crystals other than halides to which it gave 4 to 6 eV, HSE06 missed 14 measured band gaps by 0.4 eV on average, nearly always too narrow, and 28 edges of absorption by as much, either way."}}, "run_times": {"this_property": ["HSE06 single point with band energies, 2 runs (14 atoms): 9 s (3×3×3 k-mesh, bands at 2 k-points) and 16 s (36 k-points, bands at 4 k-points) on 16 vCPUs (AMD EPYC).", "HSE06+SOC single point with band energies (14 atoms, 3×3×3 k-mesh, bands at 2 k-points): 72 s on 16 vCPUs (AMD EPYC).", "Together these used 26 vCPU-minutes."]}}